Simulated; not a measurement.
{"material": "amorphous SiO₂/largely crystalline HfO₂ with an oxide layer of Pm, at 10.9×10¹⁴ cations/cm²", "family": "thinner and thicker dipole layers between amorphous silica and largely crystalline hafnia", "design": {"dopant": "Pm", "codopant": null, "share": 50, "cations": 12}, "added_cations_1e14_per_cm2": {"Pm": 10.88}, "method": "Learned potentials made this structure. NEP89 quenched the two films, and PET-MAD relaxed them, and then, with every mass set to 25 u, melted the middle of the stack at 5000 K, held it at 3200 K for 4.5 ps, cooled it to 1400 K in 9 ps and then to 100 K, and relaxed it. r²SCAN in our DFT code at 500 eV (PAW, Γ point, dipole correction) then relaxed it for up to 12 steps, towards 0.12 eV/Å. Atoms tagged 0 stayed where the potentials put them, and those tagged 2 moved as one body. The undoped stacks' and crystalline oxides' values were calculated beforehand in our DFT code, with the same PAW files. A threshold shift is the vacuum step of a blank, which is the same stack with a layer of HfO₂, less this stack's. The learned potential is poor for open 4f shells, so it melted La in place of Pm, and only the DFT relaxation tells the two apart. There Pm is trivalent, with its 4f electrons held in the core, so their levels are left out of the gap. The blank's layer has as many cations as this one. What HSE06 adds to the blank is taken from a blank with eight. No cell was tested for whether bonds still join the silica to the hafnia.", "check_against_measurements": "At this dose the method failed its check. With La, Al and Y, mean shifts from the blank were 0.37 V off, where predicting no shift gives 0.29, though the three came out in the measured order. From the stack with no layer, which wasn't the check's zero, they were 0.20 V off. The measured values were interpolated or scaled from other doses, and the other elements and quantities are unchecked at this one. No measured shift was compared for Pm.", "limits": "There is no silicon channel, gate metal or fixed charge, and the layer was put at the interface by hand. The potentials have no explicit long-range electrostatics. PET-MAD's energies favour large dipoles more than r²SCAN's do, so it probably exaggerates differences between layers. The slab's free faces can set its gap. The melt's height is fixed by an assumed volume for each oxide, which the added thickness mostly repeats.", "note": "This is one small glass. Its step scatters from glass to glass by 0.6 to 1.2 V, depending on the layer, so only the mean of many is a prediction. A state's shares are as our DFT code divides it among the atoms, and another division would give other shares.", "caution": "Some of these results are doubtful; see the notes after them.", "zero_of_the_shifts": "The blank only adds HfO₂ to HfO₂, which should shift nothing, yet its vacuum step lies 0.41 ± 0.05 V from that of the stack with no layer, for an unknown cause. So the zero of these shifts is unsure by about that much, and those from the blank were mostly more negative than the measured ones.", "threshold_shift_of_all_cells_V": {"mean": -0.833, "standard_error": 0.078, "cells": 128, "mean_from_the_stack_with_no_layer": -0.423}, "r2SCAN": {"vacuum_step_hafnia_less_silica_eV": -0.931, "slab_gap_eV": 3.484, "highest_filled_state_shares": {"Si": 0.02, "O": 0.95, "Hf": 0.0, "Pm": 0.02}, "lowest_empty_state_shares": {"Si": 0.0, "O": 0.41, "Hf": 0.49, "Pm": 0.1}, "threshold_shift_V": -1.215, "largest_force_left_eV_per_angstrom": 0.252, "dopants": {"Pm": {"effective_coordination_number": 5.58, "oxygen_bond_angstrom": 2.403, "share_of_its_oxygens_on_Si": 0.36, "share_of_its_oxygens_on_Hf": 0.67}}, "Si_O_Si_bridges": 42, "oxygens_on_one_Si": 12, "O_O_bonds": 0}, "structure_from_the_learned_potentials": {"cell_angstrom": [10.5, 10.5, 31.0], "elements": "Si O O Si O O Si O O O O O O O O O O O Si Si O Si O O O O Si Si O O Si O O Si Si O Si O Si Si O O O O Si Si O O O O O O O Si Si O O O Si Si Si O O Si O O O Si O O O Si O Hf Hf O Hf O O O Hf O O Hf O O O O O O Hf Hf Hf O O O O Hf O Hf Hf O O Hf Hf O O Hf O Hf Hf O Hf O Hf O Hf O O O O O Hf O O Hf O O O Hf O O O O O O O O O O O Hf O Hf O Pm O Pm O O O O Pm O Pm O O O O Pm O O Pm O O Pm O Pm Pm O Pm O Pm Pm", "tags": "110110010111001001101111011001000100010100000111100100100011011010001010111222122112212221121211222211121221122221121111221122121121211221221112111111111111111111111111111111", "positions_angstrom": [[7.186, 10.381, 11.743], [3.15, 6.598, 9.944], [6.627, 9.704, 5.515], [9.344, 1.996, 12.106], [8.273, 6.05, 12.305], [6.718, 4.893, 7.709], [4.509, 2.993, 8.422], [5.903, 2.86, 9.223], [7.6, 8.615, 7.807], [2.759, 0.03, 12.442], [5.783, 6.812, 11.696], [9.235, 9.166, 9.97], [5.556, 5.339, 5.372], [1.045, 4.351, 6.032], [6.832, 9.644, 10.319], [8.348, 3.036, 8.372], [1.243, 9.675, 5.646], [7.204, 4.695, 10.362], [1.688, 6.244, 10.632], [0.204, 8.68, 6.422], [2.293, 8.154, 14.254], [9.701, 9.815, 13.309], [5.827, 0.042, 12.572], [0.533, 7.2, 10.028], [4.457, 6.346, 7.491], [7.881, 1.373, 11.577], [1.166, 7.378, 13.413], [7.862, 9.688, 6.592], [9.864, 2.401, 6.335], [1.367, 4.636, 10.557], [4.021, 10.445, 8.532], [7.293, 3.114, 5.924], [2.915, 6.08, 5.398], [0.986, 3.083, 10.047], [3.371, 5.82, 8.554], [4.822, 3.277, 6.842], [7.117, 3.914, 8.952], [1.212, 9.79, 10.375], [1.555, 5.878, 6.288], [7.182, 6.186, 11.148], [3.652, 4.265, 8.971], [3.831, 10.454, 5.411], [1.917, 5.953, 7.869], [3.85, 1.557, 8.621], [6.113, 4.17, 6.37], [2.382, 0.283, 10.911], [7.618, 7.119, 9.873], [7.057, 6.957, 15.199], [8.174, 9.524, 12.752], [1.891, 1.73, 6.264], [5.171, 9.845, 7.55], [1.994, 1.858, 10.54], [8.015, 0.734, 7.08], [0.844, 2.901, 6.769], [5.862, 5.851, 15.299], [9.223, 9.119, 5.914], [2.683, 10.059, 7.696], [0.941, 3.118, 8.382], [0.249, 8.755, 9.617], [7.792, 8.633, 9.437], [2.395, 0.167, 6.209], [0.029, 8.451, 12.984], [4.48, 9.464, 14.725], [8.362, 2.306, 6.901], [3.745, 10.094, 10.107], [4.749, 7.971, 5.492], [0.517, 7.113, 6.031], [4.431, 6.442, 5.877], [10.23, 0.657, 12.503], [0.293, 8.938, 8.029], [10.099, 2.747, 10.857], [5.069, 9.499, 5.951], [1.849, 7.415, 21.376], [5.877, 1.968, 21.366], [8.501, 7.378, 20.182], [3.652, 9.129, 23.809], [4.77, 7.38, 24.098], [6.135, 0.377, 25.57], [4.688, 7.642, 21.969], [3.651, 5.634, 23.809], [4.767, 0.379, 24.095], [8.668, 5.408, 20.837], [10.316, 0.416, 21.916], [7.433, 9.123, 25.198], [3.652, 2.131, 23.807], [7.956, 1.781, 18.52], [8.903, 5.626, 23.81], [6.179, 2.123, 23.612], [8.577, 0.373, 25.62], [0.021, 3.751, 18.7], [9.44, 5.344, 17.844], [2.185, 9.127, 25.202], [0.432, 5.77, 21.202], [3.328, 3.881, 25.622], [0.669, 5.981, 14.021], [2.533, 6.275, 16.562], [8.577, 3.872, 25.619], [4.767, 3.882, 24.095], [8.582, 7.375, 25.626], [7.43, 2.122, 25.196], [3.47, 7.901, 15.983], [8.395, 9.562, 17.245], [4.945, 2.043, 19.664], [2.182, 2.129, 25.198], [3.527, 6.576, 20.729], [0.886, 3.88, 25.571], [8.904, 9.123, 23.809], [0.515, 9.158, 21.25], [9.349, 9.209, 19.854], [10.021, 7.375, 24.101], [10.017, 3.874, 24.096], [0.933, 9.118, 23.618], [7.432, 5.624, 25.198], [1.528, 9.484, 19.605], [6.127, 9.06, 21.565], [3.334, 7.382, 25.628], [1.398, 2.429, 17.873], [5.824, 0.166, 17.794], [7.425, 3.25, 21.288], [8.626, 4.126, 16.477], [6.181, 9.121, 23.614], [6.14, 7.375, 25.572], [6.791, 5.189, 21.602], [4.895, 3.764, 22.016], [6.136, 3.878, 25.57], [2.182, 5.63, 25.201], [4.808, 0.241, 21.956], [0.929, 2.123, 23.614], [0.259, 0.914, 17.536], [7.5, 10.349, 18.804], [6.18, 5.625, 23.613], [3.292, 1.764, 17.27], [0.93, 5.623, 23.616], [2.286, 4.958, 20.678], [1.898, 1.815, 19.778], [3.328, 0.381, 25.62], [8.902, 2.122, 23.806], [1.083, 3.085, 15.936], [0.891, 7.374, 25.577], [0.886, 0.379, 25.571], [7.78, 6.421, 18.482], [5.745, 6.809, 18.347], [9.923, 7.481, 21.914], [10.018, 0.374, 24.096], [10.38, 6.629, 19.39], [4.365, 8.424, 12.505], [8.984, 2.864, 13.426], [2.846, 0.659, 14.858], [6.843, 1.502, 15.439], [5.538, 5.36, 16.885], [6.383, 4.528, 14.515], [7.256, 7.345, 21.779], [6.756, 9.421, 15.53], [0.074, 3.838, 21.886], [0.178, 8.828, 17.601], [3.915, 7.508, 19.087], [3.944, 2.578, 14.402], [2.046, 6.861, 12.1], [4.478, 6.45, 14.645], [2.378, 2.858, 21.633], [5.272, 8.115, 16.915], [2.47, 9.447, 16.829], [6.067, 2.49, 13.514], [5.533, 5.665, 20.124], [6.606, 8.511, 19.59], [3.484, 10.427, 18.818], [9.994, 6.664, 16.574], [8.834, 5.483, 14.386], [2.48, 4.698, 15.048], [9.663, 10.167, 14.869], [9.203, 1.894, 15.969], [7.177, 0.32, 20.908], [9.416, 2.267, 20.509], [5.762, 2.511, 17.48]]}, "structure_after_r2SCAN": {"cell_angstrom": [10.5, 10.5, 31.0], "elements": "Si O O Si O O Si O O O O O O O O O O O Si Si O Si O O O O Si Si O O Si O O Si Si O Si O Si Si O O O O Si Si O O O O O O O Si Si O O O Si Si Si O O Si O O O Si O O O Si O Hf Hf O Hf O O O Hf O O Hf O O O O O O Hf Hf Hf O O O O Hf O Hf Hf O O Hf Hf O O Hf O Hf Hf O Hf O Hf O Hf O O O O O Hf O O Hf O O O Hf O O O O O O O O O O O Hf O Hf O Pm O Pm O O O O Pm O Pm O O O O Pm O O Pm O O Pm O Pm Pm O Pm O Pm Pm", "tags": "110110010111001001101111011001000100010100000111100100100011011010001010111222122112212221121211222211121221122221121111221122121121211221221112111111111111111111111111111111", "positions_angstrom": [[7.233, 10.233, 11.803], [3.162, 6.587, 9.937], [6.627, 9.704, 5.515], [9.319, 1.906, 11.978], [8.384, 6.167, 12.064], [6.718, 4.893, 7.709], [4.509, 2.993, 8.422], [5.906, 2.845, 9.202], [7.6, 8.615, 7.807], [2.7, -0.08, 12.4], [5.781, 6.787, 11.629], [9.234, 9.022, 9.99], [5.556, 5.339, 5.372], [1.045, 4.351, 6.032], [6.877, 9.516, 10.38], [8.348, 3.036, 8.372], [1.243, 9.675, 5.646], [7.175, 4.639, 10.378], [1.697, 6.186, 10.601], [0.204, 8.68, 6.422], [2.064, 7.953, 14.284], [9.915, 9.771, 13.215], [5.867, -0.201, 12.64], [0.541, 7.108, 9.964], [4.457, 6.346, 7.491], [7.824, 1.261, 11.529], [1.061, 7.194, 13.316], [7.862, 9.688, 6.592], [9.864, 2.401, 6.335], [1.404, 4.57, 10.568], [4.021, 10.445, 8.532], [7.293, 3.114, 5.924], [2.915, 6.08, 5.398], [0.984, 3.035, 10.03], [3.371, 5.82, 8.554], [4.822, 3.277, 6.842], [7.117, 3.914, 8.952], [1.227, 9.705, 10.322], [1.555, 5.878, 6.288], [7.169, 6.176, 11.063], [3.652, 4.265, 8.971], [3.831, 10.454, 5.411], [1.917, 5.953, 7.869], [3.85, 1.557, 8.621], [6.113, 4.17, 6.37], [2.363, 0.216, 10.877], [7.518, 7.011, 9.697], [6.966, 6.843, 14.682], [8.274, 9.582, 12.94], [1.891, 1.73, 6.264], [5.171, 9.845, 7.55], [1.986, 1.804, 10.526], [8.015, 0.734, 7.08], [0.844, 2.901, 6.769], [5.785, 5.722, 14.722], [9.223, 9.119, 5.914], [2.683, 10.059, 7.696], [0.941, 3.118, 8.382], [0.248, 8.667, 9.605], [7.787, 8.54, 9.426], [2.395, 0.167, 6.209], [-0.012, 8.305, 12.798], [4.258, 9.232, 14.496], [8.362, 2.306, 6.901], [3.752, 10.076, 10.093], [4.749, 7.971, 5.492], [0.517, 7.113, 6.031], [4.431, 6.442, 5.877], [10.245, 0.575, 12.266], [0.293, 8.938, 8.029], [10.058, 2.698, 10.748], [5.069, 9.499, 5.951], [1.712, 7.25, 20.715], [5.704, 1.863, 20.664], [8.4, 7.314, 19.555], [3.452, 8.982, 23.109], [4.569, 7.233, 23.398], [5.934, 0.23, 24.87], [4.511, 7.523, 21.243], [3.45, 5.487, 23.11], [4.567, 0.232, 23.395], [8.567, 5.307, 20.165], [10.094, 0.301, 21.238], [7.233, 8.976, 24.499], [3.452, 1.984, 23.108], [7.882, 1.686, 17.935], [8.702, 5.479, 23.11], [5.978, 1.976, 22.912], [8.377, 0.226, 24.921], [-0.039, 3.709, 18.319], [9.471, 5.321, 17.292], [1.984, 8.98, 24.503], [0.296, 5.61, 20.523], [3.128, 3.734, 24.922], [0.603, 5.693, 13.669], [2.497, 5.851, 16.219], [8.377, 3.725, 24.92], [4.566, 3.735, 23.396], [8.382, 7.228, 24.927], [7.229, 1.976, 24.496], [3.353, 7.632, 15.896], [8.31, 9.65, 16.542], [4.895, 1.93, 18.925], [1.981, 1.982, 24.498], [3.356, 6.44, 19.992], [0.685, 3.733, 24.872], [8.703, 8.976, 23.109], [0.371, 9.046, 20.62], [9.245, 9.12, 19.16], [9.821, 7.228, 23.401], [9.817, 3.728, 23.396], [0.732, 8.971, 22.918], [7.232, 5.477, 24.499], [1.458, 9.408, 19.084], [5.968, 8.929, 20.872], [3.133, 7.235, 24.929], [1.289, 2.38, 17.475], [5.638, -0.004, 17.162], [7.279, 3.137, 20.678], [8.669, 4.029, 16.008], [5.98, 8.974, 22.914], [5.94, 7.228, 24.872], [6.73, 5.091, 20.954], [4.601, 3.547, 21.331], [5.935, 3.731, 24.87], [1.981, 5.483, 24.502], [4.614, 0.106, 21.213], [0.728, 1.976, 22.914], [0.08, 0.908, 17.288], [7.339, 10.283, 18.146], [5.979, 5.478, 22.914], [3.112, 1.556, 16.816], [0.73, 5.476, 22.916], [2.157, 4.81, 20.034], [1.953, 1.673, 19.301], [3.127, 0.234, 24.92], [8.701, 1.975, 23.106], [1.032, 2.913, 15.523], [0.69, 7.227, 24.877], [0.686, 0.232, 24.871], [7.752, 6.292, 17.866], [5.751, 6.55, 17.738], [9.779, 7.349, 21.253], [9.817, 0.227, 23.396], [10.304, 6.606, 18.777], [4.196, 8.176, 12.466], [8.988, 2.774, 13.288], [2.639, 0.364, 14.719], [6.832, 1.395, 15.03], [5.517, 5.11, 16.289], [6.347, 4.45, 13.874], [7.13, 7.234, 21.144], [6.525, 9.312, 15.035], [-0.107, 3.682, 21.239], [0.052, 8.943, 17.054], [3.751, 7.264, 18.272], [4.062, 2.415, 14.397], [2.082, 6.851, 12.037], [4.332, 6.322, 14.214], [2.173, 2.807, 21.094], [5.3, 7.89, 16.402], [2.382, 9.318, 16.549], [5.992, 2.335, 13.221], [5.419, 5.525, 19.527], [6.527, 8.369, 18.944], [3.376, 10.45, 18.425], [9.887, 6.675, 15.987], [8.776, 5.38, 14.064], [2.426, 4.442, 14.62], [10.382, 10.202, 14.688], [9.073, 1.808, 15.668], [7.022, 0.2, 20.254], [9.221, 2.129, 19.894], [5.386, 2.29, 16.676]]}, "notes_on_the_results": {"known_limit": "Where our DFT code holds a lanthanide's 4f shell in the core, it uses pslibrary's PAW files with an added f projector. That projector was set by agreement with VASP, so a repeat in VASP isn't wholly independent. "}, "run_times": ["melt and quench of 2 cells with the learned potential PET-MAD, 64 runs (174 atoms): 4,081 to 6,000 s each on 4 vCPUs (AMD EPYC).", "r²SCAN relaxation in our DFT code, 128 runs (174 atoms): 169 to 997 s each on 16 vCPUs (AMD EPYC, Intel Xeon).", "HSE06 single point in our DFT code, 4 runs (174 atoms): 548 to 1,548 s each on 16 vCPUs (AMD EPYC, Intel Xeon)."]}